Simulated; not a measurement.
{"formula": "Y3Al5O12", "space_group": "Ia-3d", "property": "a calculation that gave no result", "of": {"calculation": "a search for hops in a learned potential", "settings": {"ion": "Y", "by": "interstitial"}}, "method": {"name": "a search for hops in a learned potential, for the crystal as relaxed in r²SCAN", "program": "UPET 0.3.1, and the DFT code"}, "notes": ["The remaining notes are on the crystal's structure and ground state.", "The gap in r²SCAN is typically 20 to 30% too narrow, by our tests."], "structure": {"cell": {"a": 12.01}, "sites": [["Y", "24c", 0.125, 0, 0.25], ["Al", "16a", 0, 0, 0], ["Al", "24d", 0.375, 0, 0.25], ["O", "96h", 0.0307, 0.0504, 0.6489]], "relaxed_in": "r²SCAN", "starting_structure": "a measured one from the Crystallography Open Database"}, "ground_state": {"method": "r²SCAN", "program": "dft", "energy_above_hull_meV_per_atom": 0, "magnetic_order": "none"}, "notes_on_the_results": {"notes": ["No barrier is given for interstitial Y, since the search in the learned potential failed to reach the saddle of a hop that may decide the barrier, and a second search, in PET-OMat, gave no sound path either. So DFT had no sound path to calculate. The search ran in the learned potential PET-MAD, in a supercell of 80 atoms that repeats every 10.4 Å, with the crystal's lattice held. The interstitial and its saddles were then relaxed again in a cell of 320 atoms (17.0 Å), whose energies are given. The potential has no notion of charge. The interstitial can rest in several forms. The lowest turned up only along one of the paths, and is at (0.35, 0.03, 0.35), with 4 O at 2.00 to 2.31 Å, 3 more O at 2.40 to 2.61 Å and 3 Al at 2.68 to 2.85 Å (1 atom of Al has moved 1.6 Å). Form A, which is 0.24 eV higher, is at (0.06, 0.37, 0.31), with 6 O at 2.07 to 2.29 Å and 4 Al at 2.84 to 3.04 Å (2 atoms of Al have moved up to 1.2 Å). Form B, which is 0.86 eV higher, is a pair of Y atoms 2.67 Å apart that share one Y site. Energies are counted from the interstitial's lowest form. The interstitial's lowest hops are one from form A to form B, in which 2 atoms move together, by 1.81 and 1.33 Å, with its saddle at 1.81 eV (1.46 in the smaller cell); one from form A to form B, in which 2 atoms move together, by 2.34 and 1.33 Å, at 1.81 eV (1.46 in the smaller cell). Of 5 candidate hops, 3 were followed to a saddle, and 1 of those proved to be several hops in a row. As the potential relaxes them, without DFT, the hops that it followed to a saddle cross the crystal in all three directions at 1.81 eV, which is at best an upper limit. That figure doesn't count as a value. Halfway along, and roughly relaxed by the potential in the smaller cell, one hop whose saddle wasn't reached lies at 0.10 eV (though its saddle is probably over 0.77). The search broke down there, so that is no result. Its band had its highest image at 51.31 eV when given up, which is no result either. The search was then repeated with PET-OMat as the potential. As the potential relaxes them, without DFT, the hops that it followed to a saddle cross the crystal in all three directions at 5.01 eV, which is at best an upper limit. That figure doesn't count as a value. Halfway along, and roughly relaxed by the potential in the smaller cell, one hop whose saddle wasn't reached lies at 0.02 eV (though its saddle is probably over 0.31). The search broke down there, so that is no result. Its band had its highest image at 81.93 eV when given up, which is no result either. Every barrier, place, length and energy here, but the perfect crystal's, comes from structures that the learned potential relaxed and DFT didn't. Fixed settings of the search for hops, unless a run says otherwise: BFGS relaxes the defect's forms to 0.015 eV/Å or for 150 steps, whichever comes first. A band starts with 5 to 9 images between its ends, and has springs of 1 eV/Å² and the improved tangent. FIRE moves it to 0.3 eV/Å or for 25 steps, and then, with its top image climbing and looser limits for the others, to 0.04 eV/Å or for 80 steps. A band that passes a resting place is split there. A top image that hasn't settled is then moved on its own, by BFGS. A hop is given up if its ends relax to other places, if over 0.12 eV/Å is left on its top image, or if an atom jumps over 2.2 Å between images. In a larger cell BFGS relaxes each form and saddle to 0.01 eV/Å or for 110 steps, with a saddle kept from moving along its band. Any band still running 120 minutes into the search is stopped, and so is any relaxation at 180 minutes. Within one search, any second potential only recalculates the energies, with no atom moved, and its figures aren't given here."]}, "run_times": {"this_calculation": ["The learned potential PET-MAD, relaxations and nudged elastic bands for an interstitial's hops (81 atoms, at least 3 paths, minima and saddles relaxed again with 321 atoms): 40 min on 16 vCPUs (Intel Xeon).", "The learned potential PET-OMat, relaxations and nudged elastic bands for an interstitial's hops (81 atoms, at least 3 paths, minima and saddles relaxed again with 321 atoms): 34 min on 16 vCPUs (AMD EPYC).", "Together these used 20 vCPU-hours."]}}